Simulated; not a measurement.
{"step": "Ni(cyclo[CCHCHCHCH])* → Ni* + cyclo[CCHCHCHCH]*", "face": "δ-Ni₂Si(100)", "about": "Part of a network of reactions for the thermal atomic layer deposition of Ni2Si on itself. The slab was cut from the crystal at rev-vdW-DF2's lattice (a = 5.016, b = 3.715, c = 7.040 Å), and is 6.9 Å thick, with its lowest 44% of atoms held and Ni outermost. In rev-vdW-DF2 it had the lowest surface energy, by only 1 to 3%, of 57 endings of 9 low-index faces that aren't polar, each in its smallest cell, at chemical potentials midway between those of the film's equilibria with its two neighbouring solids. In rev-vdW-DF2's tests of this slab with Cl, CO and an adatom, a finer k-mesh than the energies' moved an energy of adsorption by up to 0.007 eV (0.5%), a wider cell (where the site was the same) by 0.009 eV (0.7%), and more held layers by 0.07 eV (5.0%), where the percentages are of those energies' mean size. The film is taken to be this form of the crystal, though it may grow in another, or be amorphous.", "method": "Plane-wave PAW DFT in our DFT code. rev-vdW-DF2 made the structures and vibrations, from starts that learned potentials proposed, and r²SCAN+rVV10, optB88-vdW and RPBE are single points on those structures. optB88-vdW is close kin to rev-vdW-DF2, so their agreement shows little, and RPBE has no dispersion, so it binds large fragments too weakly. A star marks what is adsorbed. Each fragment is alone in its cell on a clean face, where a film that grows is crowded and rough. Energies are electronic, with no zero-point energy unless they say so. The slab is Ni48Si24, with its lowest 32 atoms held, in a cell of 1.05 nm² by 22.5 Å, with a dipole correction. Its k-mesh is 2×2 shifted for structures and 3×3 for energies, which are extrapolated from a Gaussian smearing of 0.2 eV. Each energy had a search for lower electronic states. rev-vdW-DF2's also tested for a magnet, and the other methods have spin only where it found one. Wavenumbers are with the slab held still, so by the reduced mass the stretch of a bond to one of its atoms is too low, by up to about half where that atom is much the lighter. Reactants and products are each at their lowest found, and apart, from runs that aren't among those timed here. Atoms count as bonded within 1.22 times the sum of their covalent radii plus 0.1 Å, and hollows of different stacking aren't told apart.", "search": "The learned potential PET-MAD began 32 scans, and refined the lowest, which it also tried at 24 other places. Another learned potential climbed from 32 copies of the lowest tops. DFT tried 4 of the lowest paths, and a lower one may exist. Moves between sites and conformers are taken to be faster than the step. One calculator jumped between all these structures, which is the likely cause of any warning on its trajectory's energy.", "known_errors": ["Against 15 barriers of small molecules on Ru, Rh, Ir and NiAl, derived from measurements (three are those of functionals that match molecular beams, one of them RPBE), the mean absolute error was 0.41 eV (46% of the mean size) in rev-vdW-DF2, 0.50 (55%) in r²SCAN+rVV10, 0.35 (39%) in optB88-vdW and 0.16 (18%) in RPBE. On average rev-vdW-DF2 put the 7 from the gas 0.56 eV (77%) too low, the 5 splittings on the surface 0.29 eV (31%) too low and the 3 recombinations 0.28 eV (22%) too high. In rev-vdW-DF2, 29 differences between them of over 0.2 eV (0.87 on average) were 58% off, and 86% had the right sign. So rev-vdW-DF2 missed our pass mark (0.2 eV and 25%, with differences under 50% off and 85% right in sign). RPBE met it. Trends between faces are barely tested. No measured case had a halogen, a precursor or a large ligand, or was on Mo or a silicide.", "In all 26 whole reactions that were checked against tabulated enthalpies (of metal halides, carbonyls and RuO₄), all four methods put the way from the gaseous precursor to the film too far uphill, by a mean 1.6 to 1.9 eV a molecule (47% to 57% of the mean size). Their spread doesn't show this error, and how it's shared among the steps is unknown.", "A random 162 steps were searched again on PET-MAD alone, about three times as hard and from another seed. In rev-vdW-DF2 its top was over 0.1 eV lower (about 14% of a typical barrier) in 24, and that much higher in 11. Only 10 of the lower ones were converged saddles that lead to the products, and those were at most 0.5 eV lower.", "As a test of the program alone, VASP made r²SCAN+rVV10 single points on the same structures for 1099 steps of smaller fragments without spin. Its barriers differed from our DFT code's by a mean 0.004 eV (0.6% of their mean size), and by at most 0.03."], "outcome": "The top is a saddle that was converged on DFT's forces, with a negative curvature along its mode. DFT relaxations from its two sides gave the structures before and after it. Those could stop at 0.05 eV/Å, so either may be a shelf and no true minimum.", "top_above_the_reactants_eV": {"rev-vdW-DF2": 0.71, "r²SCAN+rVV10": 0.78, "optB88-vdW": 0.64, "RPBE": 0.64, "range": "0.14 eV, 20% of their mean size (0.14 eV without RPBE)"}, "reaction_energy_eV": {"rev-vdW-DF2": 0.41, "r²SCAN+rVV10": 0.43, "optB88-vdW": 0.34, "RPBE": 0.25, "range": "0.18 eV, 50% of their mean size (0.09 eV without RPBE)", "signs": "agree"}, "rates": {"about": "By transition-state theory, at kT/h over the highest in free energy of the top and the two sides, with no tunnelling, diffusion or count of equivalent paths. Where two fragments meet, a constant is per site, and is to be multiplied by both coverages. The adsorbate's atoms vibrate harmonically on a rigid slab, with imaginary modes and those under 50 cm⁻¹ raised to that, which understates the entropy of what is loosely bound.", "°C": [200, 300, 400], "forward": {"rev-vdW-DF2_zero_point_change_to_the_top_eV": 0.02, "rev-vdW-DF2_prefactor_over_the_top_at_300_°C_per_s": "2.7e+12", "log10_rate_constant_per_s": {"rev-vdW-DF2": [4.7, 6.1, 7.0], "r²SCAN+rVV10": [4.0, 5.4, 6.5], "optB88-vdW": [5.4, 6.7, 7.5], "RPBE": [5.5, 6.7, 7.6], "range": [1.5, 1.3, 1.1], "range_without_RPBE": [1.4, 1.3, 1.0]}}, "backward": {"rev-vdW-DF2_zero_point_change_to_the_top_eV": -0.04, "rev-vdW-DF2_prefactor_over_the_top_at_300_°C_per_s": "2.8e+12", "log10_rate_constant_per_s": {"rev-vdW-DF2": [9.7, 10.2, 10.6], "r²SCAN+rVV10": [9.1, 9.7, 10.2], "optB88-vdW": [9.7, 10.2, 10.5], "RPBE": [8.8, 9.4, 9.9], "range": [0.9, 0.8, 0.7], "range_without_RPBE": [0.6, 0.5, 0.4]}}}, "in_rev-vdW-DF2": {"apart": {"Ni(cyclo[CCHCHCHCH])*": "Ni to 4 Ni and 2 Si; C to 2 Ni (×2); C to 1 Ni (×2)", "Ni*": "Ni to 4 Ni and 3 Si", "cyclo[CCHCHCHCH]*": "C to 2 Ni; C to 1 Ni (×4)"}, "along_the_path": {"before": {"eV_against_the_top_on_the_structures_mesh": -0.14, "parting_Ni1–C3_Å": 2.12, "bonded": "Ni to 4 Ni and 2 Si; C to 2 Ni; C to 1 Ni (×4)"}, "top": {"eV_against_the_top_on_the_structures_mesh": 0.0, "parting_Ni1–C3_Å": 3.31, "bonded": "Ni to 3 Ni and 3 Si; C to 2 Ni; C to 1 Ni (×3)"}, "after": {"eV_against_the_top_on_the_structures_mesh": -0.02, "parting_Ni1–C3_Å": 3.49, "bonded": "Ni to 3 Ni and 3 Si; C to 1 Ni and 1 Si; C to 1 Ni (×4)"}}, "at_the_top": {"bonds_to_the_slab_Å": {"Ni1–Si(s)": [2.3, 2.31, 2.51], "Ni1–Ni(s)": [2.35, 2.49, 2.49], "C2–Ni(s)": [1.93, 2.31], "C3–Ni(s)": [2.04], "C5–Ni(s)": [2.1], "C9–Ni(s)": [2.16]}, "own_bonds_Å": {"C2–C3": 1.45, "C3–C5": 1.43, "C5–C7": 1.43, "C2–C9": 1.5, "C7–C9": 1.44}, "bader_charge_e": -0.62, "bader_charges_e": {"Ni1": -0.12, "C2": -0.29, "C3": -0.11, "C5": -0.11, "C7": -0.09, "C9": -0.16}, "work_function_eV": {"clean": 4.95, "with_it": 4.42}, "d_band_centre_of_the_bonded_atoms_when_clean_eV": -1.54, "largest_move_of_a_slab_atom_Å": 0.54, "wavenumbers_cm-1": "29 133 171 184 193 204 211 282 315 546 569 716 766 784 798 825 856 948 993 1028 1043 1110 1218 1265 1347 1354 3060 3072 3112 3133", "structure_Å": "Ni1 0.00 0.00 0.33; C2 2.53 2.91 1.23; C3 2.45 1.61 1.86; H4 1.52 1.07 2.05; C5 3.76 1.17 2.27; H6 3.99 0.25 2.81; C7 4.68 2.22 1.99; H8 5.72 2.25 2.32; C9 3.97 3.31 1.37; H10 4.27 4.36 1.47; Ni(s) -0.15 -0.12 -2.01; Si(s) -1.70 -1.76 -0.22; Si(s) 2.04 -0.55 -0.62; Si(s) -0.61 2.07 -0.48; Ni(s) 0.46 -2.23 -0.69; Ni(s) -2.22 0.40 -0.72; Ni(s) 3.51 1.10 0.18; Ni(s) 1.14 3.63 0.11; Ni(s) 5.19 2.99 -0.38"}}, "doubts": ["Some of these results are doubtful; see the notes after them."], "notes_on_the_results": {"doubts": ["Ni(cyclo[CCHCHCHCH])* has a ring that lies on the slab, and holds its Ni by only one carbon, so it's well on the way to splitting.", "On a rigid slab the saddle has no imaginary mode, so its lowest one is left out of the rates."]}, "run_times": ["a search for a fragment's poses with the learned potential PET-MAD (82 atoms): 793 s on 16 vCPUs (AMD EPYC).", "a search for a step's saddles with the learned potential PET-MAD (82 atoms): 745 s on 16 vCPUs (AMD EPYC).", "rev-vdW-DF2 search for a saddle and its ends in our DFT code, with the learned potential PET-MAD choosing the steps, 2 runs (82 atoms): 460 to 1,187 s each on 16 vCPUs (AMD EPYC).", "rev-vdW-DF2 relaxation of a slab in our DFT code (72 atoms): 23 s on 16 vCPUs (AMD EPYC).", "rev-vdW-DF2 single point on a slab in our DFT code, with a search for lower electronic states, 3 runs (72 to 82 atoms): 21 to 232 s each on 16 vCPUs (AMD EPYC).", "r²SCAN+rVV10 single point on a slab in our DFT code, with a search for lower electronic states, 2 runs (72 to 82 atoms): 89 to 125 s each on 16 vCPUs (AMD EPYC).", "optB88-vdW single point on a slab in our DFT code, with a search for lower electronic states, 2 runs (72 to 82 atoms): 32 to 37 s each on 16 vCPUs (AMD EPYC).", "RPBE single point on a slab in our DFT code, with a search for lower electronic states, 2 runs (72 to 82 atoms): 26 to 33 s each on 16 vCPUs (AMD EPYC).", "searches for saddles and their ends with a learned potential, and not DFT (82 atoms): 39 s on one shared H100.", "rev-vdW-DF2 force constants of an adsorbate by finite differences in our DFT code, 2 runs (82 atoms): 321 to 860 s each on 16 vCPUs (AMD EPYC, Intel Xeon)."]}